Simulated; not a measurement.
{"formula": "Ge5Si11", "space_group": "Cm", "property": "point defect", "of": {"defect": "P on Ge's site", "site": ["Ge", "2a", 0.528, 0, 0.6073]}, "method": {"name": "HSE06 supercell at one k-point, with the atoms held where r²SCAN left them after a search in PBEsol, and corrected for its size", "program": "VASP 6.6.1, with our DFT code for the band gap and the permittivities, and pydefect 0.10.1 for the correction"}, "notes": ["Only the nearest neighbours are listed, so longer bonds may be left out.", "A shallow level's depth isn't the hybrid's own, since the model takes its mass and permittivity from the study in r²SCAN."], "caution": "Some of these results are doubtful; see the notes after them.", "values": {"host_band_gap_eV": 1.05, "stable_charges": [1, 0], "transition_levels": [{"charges": "+1/0", "above_valence_band_eV": 1.02, "below_conduction_band_eV": 0.03, "kind": "shallow donor"}]}, "structure": {"cell": {"a": 27.809, "b": 3.895, "c": 13.492, "beta": 113.83}, "sites": [["Ge", "2a", 0, 0, 0], ["Ge", "2a", 0.028, 0, 0.3565], ["Ge", "2a", 0.1241, 0, 0.4375], ["Ge", "2a", 0.4036, 0, 0.1725], ["Ge", "2a", 0.528, 0, 0.6073], ["Ge", "2a", 0.6534, 0, 0.0443], ["Ge", "2a", 0.7478, 0, 0.6263], ["Ge", "2a", 0.7795, 0, 0.4808], ["Ge", "2a", 0.8702, 0, 0.0582], ["Ge", "2a", 0.9038, 0, 0.9169], ["Si", "2a", 0.0295, 0, 0.8557], ["Si", "2a", 0.1222, 0, 0.9321], ["Si", "2a", 0.1537, 0, 0.7935], ["Si", "2a", 0.1549, 0, 0.2944], ["Si", "2a", 0.2475, 0, 0.3697], ["Si", "2a", 0.2467, 0, 0.8731], ["Si", "2a", 0.279, 0, 0.2312], ["Si", "2a", 0.2797, 0, 0.7366], ["Si", "2a", 0.372, 0, 0.3137], ["Si", "2a", 0.3721, 0, 0.8071], ["Si", "2a", 0.4039, 0, 0.6694], ["Si", "2a", 0.497, 0, 0.7498], ["Si", "2a", 0.4976, 0, 0.2463], ["Si", "2a", 0.5304, 0, 0.1109], ["Si", "2a", 0.623, 0, 0.1881], ["Si", "2a", 0.6228, 0, 0.6863], ["Si", "2a", 0.6539, 0, 0.5482], ["Si", "2a", 0.7482, 0, 0.1236], ["Si", "2a", 0.7762, 0, 0.9805], ["Si", "2a", 0.8741, 0, 0.5619], ["Si", "2a", 0.9033, 0, 0.4206], ["Si", "2a", 0.9959, 0, 0.4966]], "relaxed_in": "r²SCAN", "starting_structure": "a calculated one from the Open Quantum Materials Database"}, "ground_state": {"method": "r²SCAN", "program": "our DFT code", "energy_above_hull_meV_per_atom": 7, "magnetic_order": "none"}, "notes_on_the_results": {"notes": ["Charges from +1 to −1 were calculated, in a supercell of 96 atoms whose images lie 11.7 Å apart. There, at one mean-value k-point, away from Γ, VASP relaxed twelve defect structures with PBEsol, and then, with r²SCAN, the best at each charge that the defect held. A relaxation stops, often at its first step in the second functional, once it is predicted to gain under 4 meV more in the first or 8 meV in the second, and that gain is counted. One that runs out of steps may have up to 50 meV left. The size correction (after Kumagai and Oba) uses a static permittivity of 12.6 to 12.7 by axis. Of three sites it is on the one that is lowest at a charge of +1, by 0.02 and 0.02 eV in PBEsol. Its other charges were started only there, and on another site its levels may differ. Of the ten sites that Ge has, only three were calculated.", "VASP then ran HSE06 on two of the defect's structures and on the perfect cell, with the atoms held. Those are the states that were stable in r²SCAN or might become so, and the hybrid hasn't tested any other charge. The valence-band top is the perfect cell's highest level, moved by r²SCAN's step from its k-point to the true top, and the gap of 1.0 eV is HSE06's by our DFT code.", "As the Fermi level rises through the gap, the defect's charge goes from +1 to 0. (+1/0) is shallow: no deeper state of its electron was found, and a hydrogen-like model with a calculated band mass of 0.31 free-electron masses binds it by roughly 0.027 eV. No negative state was found to be stable in the gap.", "Counting from the valence-band top, the study from r²SCAN's energies, in the same gap, has (+1/0) shallow, about 0.027 eV from the conduction-band bottom by a hydrogen-like model.", "At a charge of +1, it has 4 Si at 2.35 Å, where Ge had 4 Si at 2.40 Å.", "In HSE06 some of the charge is in a band at a charge of 0, so that state is left out.", "At a charge of −1 the extra electrons spread widely from each of the search's usual starting structures that settled in PBEsol, whose conduction band lies too low. So four distorted starting structures were relaxed again at a k-point where that band lies 0.18 eV higher. None gave a settled structure with those electrons localised in the gap. A DX centre isn't ruled out.", "These further numbers aren't settled. A state at a charge of 0 isn't counted, since some of the charge is in a band. If it is counted, then by HSE06's own states, at +1 and 0, (+1/0) lies 0.00 eV below the conduction-band bottom. The energy of so spread an electron depends on the cell. At its one k-point, the perfect crystal's lowest empty level lies 0.23 eV above the conduction-band bottom, and the electron gains up to 0.07 eV by exchange with itself.", "The remaining notes are on the crystal's structure and ground state.", "At its size, the gap in r²SCAN is typically 20 to 40% too narrow, by our tests, and can be under half the real one."], "on_the_method": {"known_error": "Twenty donors' levels were 0.13 eV from measured ones on average, but the eight deeper than 0.1 eV were 0.3 off and the worst 1.2."}}, "run_times": {"this_property": ["Our DFT code, r²SCAN single point (32 atoms, 20 k-points): 22 s on 4 vCPUs (AMD EPYC).", "Our DFT code, HSE06 single point with band energies (32 atoms, 20 k-points, bands at 3 k-points): 5.2 min on 32 vCPUs (AMD EPYC).", "Our DFT code, r²SCAN single point with band energies (32 atoms, 48 k-points, bands at 4 k-points): 17 s on 16 vCPUs (AMD EPYC).", "Our DFT code, r²SCAN DFPT Γ-point phonons, permittivity and Born charges with their ground state (32 atoms, 80 k-points, further k-points of its own for the field's response): 23 min on 16 vCPUs (AMD EPYC).", "pydefect, finite-size charge corrections, 12 runs: 2 to 4 s each on 4 vCPUs (AMD EPYC), summing to 35 s.", "Its runs, timed or not, include those on the perfect crystal, and the semilocal search for the defect's structures."]}}